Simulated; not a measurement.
{"formula": "Sr2Ca2Zn", "space_group": "I4/mmm", "property": "plasma frequency and Fermi velocity", "method": {"name": "r²SCAN", "program": "The DFT code and BoltzTraP2 26.3.1", "known_error": "In our tests on 28 metals, its plasma frequencies missed the measured ones by 13% in the median and were mostly too high, most of all in the magnets Fe and FeSn, at 1.7 and 2.6 times the measured."}, "notes": ["BoltzTraP2 interpolated the bands from 684 irreducible k-points. The sums over the Fermi surface are at 300 K, without spin–orbit coupling. The plasma frequency is Drude's, unscreened. All electrons are taken to have one mean free path λ, which isn't calculated. Correlations that make electrons heavier are left out.", "These are the figures of the magnetic order that is given, and can change much with that order."], "caution": "The crystal's structure or ground state is in some doubt; see the notes after the results.", "values": {"plasma_frequency_eV": 3.51, "rms_fermi_velocity_1e5_m_per_s": 4.17, "resistivity_times_mean_free_path_1e-16_ohm_m2": 18.3, "lowest_plasma_frequency_eV": 3.37, "highest_plasma_frequency_eV": 3.77, "resistivity_times_mean_free_path_along_best_axis_1e-16_ohm_m2": 16.7, "resistivity_times_mean_free_path_along_worst_axis_1e-16_ohm_m2": 19.2, "spin_polarisation_of_current_percent": -5}, "structure": {"cell": {"a": 3.954, "c": 25.477}, "sites": [["Sr", "4e", 0, 0, 0.4268], ["Ca", "4e", 0, 0, 0.1951], ["Zn", "2a", 0, 0, 0]], "relaxed_in": "r²SCAN", "starting_structure": "a calculated one from the Alexandria database"}, "ground_state": {"method": "r²SCAN", "program": "dft", "energy_above_hull_meV_per_atom": 39, "magnetic_order": "ferromagnetic", "kind_of_order_is_decided_in_this_method": false}, "notes_on_the_results": {"notes": ["The plasma frequency is 3.37 eV in the ab plane and 3.77 along c, with a root mean square of 3.51.", "The resistivity times λ is 19.2 × 10⁻¹⁶ Ω m² in the ab plane and 16.7 along c, with a harmonic mean of 18.3.", "The mean plasma frequency is 2.41 eV for the majority spin and 2.54 eV for the minority spin, which add in squares. In these sums the two spins have 0.44 and 0.64 states per eV and atom, with root-mean-square velocities of 4.51 and 3.92 × 10⁵ m/s. With one relaxation time, the current's spin polarisation is 5%, in favour of the minority spin.", "The remaining notes are on the crystal's structure and ground state.", "The magnetic order is undecided, since a rougher run with opposed spins, which are slight within the atomic spheres, ended near or below parallel spins and wasn't followed up. DFT often gives a metal weak moments that the real one lacks, so this one's may not be real."]}, "run_times": {"this_property": ["r²SCAN single point with band energies (5 atoms, 484 k-points, bands at 51 k-points, spin-polarised): 53 s on 4 vCPUs (AMD EPYC).", "r²SCAN single point with band energies, 6 runs (5 atoms, 484 k-points, spin-polarised): from 19 s (bands at 119 k-points) to 29 s (bands at 320 k-points) on 16 vCPUs (AMD EPYC), summing to 2.6 min.", "BoltzTraP2, band interpolation and Boltzmann transport, 4 runs (5 atoms): from 6 s (9 bands, 51 irreducible k-points) to 11 s (12 bands, 684 irreducible k-points) on 4 vCPUs, summing to 31 s.", "Together these used 47 vCPU-minutes."]}}